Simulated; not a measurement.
{"formula": "V4Co5", "space_group": "I4/mmm", "property": "Bader charges", "method": {"name": "r²SCAN, with Bader's analysis of the density", "program": "our DFT code", "known_error": "In our tests on over 100 crystals, our DFT code's and VASP's mean charges of an element differed by 0.01 e in the median, and by about 0.3 e at most, in perchlorates, where our DFT code's match a calculation with all the electrons."}, "notes": ["A Bader charge is not an oxidation state: in a salt it's usually smaller, and in an alloy it also counts how the atoms share the space.", "Our own script averages the atoms' charges, and gives any maximum of the density on a bond between two like atoms of a non-metal or metalloid to those atoms.", "Electrons between the atoms, as in an electride, count as an atom's unless the density has a maximum there.", "The remaining notes are on the crystal's structure and ground state.", "r²SCAN puts the magnetic metals Cr, Fe and Co too low in energy beside many of their compounds, so one that has been made can seem unstable, most of all where that element is among its competing phases.", "r²SCAN can give a metal moments that are too large, or that the real one lacks, and can choose the wrong order."], "values": {"mean_charges_e": {"V": 0.75, "Co": -0.6}, "mean_basin_volumes_Å3": {"V": 10.6, "Co": 12.4}}, "structure": {"cell": {"a": 7.528, "c": 3.691}, "sites": [["V", "8i", 0.3154, 0, 0], ["Co", "2a", 0, 0, 0], ["Co", "8h", 0.338, 0.338, 0]], "relaxed_in": "r²SCAN", "starting_structure": "a calculated one from the Open Quantum Materials Database"}, "ground_state": {"method": "r²SCAN", "program": "our DFT code", "energy_above_hull_meV_per_atom": 117, "magnetic_order": "antiferromagnetic"}, "run_times": {"this_property": ["Our DFT code, r²SCAN single point with Bader charges (18 atoms, 640 k-points, spin-polarised): 2.0 min on 16 vCPUs (AMD EPYC)."]}}